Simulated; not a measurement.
{"formula": "BaSrY4O8", "space_group": "Pmc2_1", "property": "refractive index and optical absorption", "method": {"name": "r²SCAN by independent particles, moved to HSE06's gap, without excitons, local fields, phonons or spin–orbit coupling", "program": "dft", "known_error": "In our tests on 54 crystals with direct gaps over 1.2 eV, it missed the refractive index measured below the gap by 3% on average, while Abbe numbers were about a quarter too high, and absorption near the edge was often only half the measured."}, "notes": ["The remaining notes are on the crystal's structure and ground state.", "The gap in r²SCAN is typically 20 to 30% too narrow, by our tests."], "values": {"refractive_index_at_long_wavelengths": 1.93, "electronic_permittivity": 3.71, "refractive_index_at_589_nm": 1.96, "refractive_index_at_589_nm_by_polarisation": {"along a": 1.97, "along b": 1.96, "along c": 1.94}, "birefringence_at_long_wavelengths": 0.028, "birefringence_at_589_nm": 0.03, "abbe_number": 43, "onset_of_direct_absorption_at_1_per_μm_eV": 5.59, "onset_above_band_gap_eV": 0.61, "onset_of_direct_absorption_at_10_per_μm_eV": 6.48, "direct_absorption_at_589_nm_per_μm": 0, "efficiency_of_an_ideal_solar_cell_0.5_μm_thick_by_direct_absorption_percent": 0.0}, "structure": {"cell": {"a": 3.432, "b": 12.039, "c": 10.248}, "sites": [["Ba", "2a", 0, 0.1, 0], ["Sr", "2b", 0.5, 0.3987, 0.4934], ["Y", "2a", 0, 0.1428, 0.6709], ["Y", "2a", 0, 0.3628, 0.17], ["Y", "2b", 0.5, 0.1438, 0.3256], ["Y", "2b", 0.5, 0.3658, 0.8209], ["O", "2a", 0, 0.0337, 0.2654], ["O", "2a", 0, 0.2732, 0.3703], ["O", "2a", 0, 0.3304, 0.67], ["O", "2a", 0, 0.4233, 0.9573], ["O", "2b", 0.5, 0.0893, 0.5372], ["O", "2b", 0.5, 0.1793, 0.8165], ["O", "2b", 0.5, 0.2345, 0.129], ["O", "2b", 0.5, 0.4663, 0.2315]], "relaxed_in": "r²SCAN", "starting_structure": "a calculated one from the Materials Project"}, "ground_state": {"method": "r²SCAN", "program": "dft", "energy_above_hull_meV_per_atom": 4, "magnetic_order": "none"}, "notes_on_the_results": {"notes": ["Every transition is moved up by 0.98 eV, which makes the least direct gap 4.98 eV, as in HSE06. That is also its band gap.", "The transition across r²SCAN's least direct gap, at Γ, is forbidden or nearly so: its Kane energy 2|p|²/m is under 0.01 eV. The first transition at that point whose mean Kane energy is 1 eV or more lies 1.25 eV higher.", "Direct absorption that is under 1 per μm, but can still matter in a thick piece, begins at the least direct gap of 4.98 eV.", "Some polarisation reaches 1 per μm at 5.54 eV, and at 5.63 eV all of them do, a spread of 0.09 eV. By axis, it is first reached at 5.61 eV along a, 5.54 eV along b and 5.63 eV along c.", "Up to 12 eV, the mean ε₂, smoothed, has a peak of 5.2 at 9.8 eV.", "The onsets share the error of HSE06's gap. In our tests on crystals other than halides to which it gave 4 to 6 eV, HSE06 missed 14 measured band gaps by 0.4 eV on average, nearly always too narrow, and 28 edges of absorption by as much, either way."]}, "run_times": {"this_property": ["HSE06 single point with band energies (28 atoms, 12 k-points, bands at 5 k-points): 57 s on 16 vCPUs (AMD EPYC).", "r²SCAN single point with independent-particle optics, 2 runs (28 atoms, 48 k-points): 93 s (1 k-point for the optics, 110 empty bands) and 28 min (149 empty bands) on 4 vCPUs (AMD EPYC).", "Together these used 2.3 vCPU-hours."]}}